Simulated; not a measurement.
{"material": "amorphous Si₈₁B₁₂Sr₇ oxide", "family": "silicate glasses and oxynitrides", "design": {"base": "Si", "second": "Sr", "second_percent": 7, "third": "B", "third_percent": 12, "fourth": null, "fourth_percent": 0, "nitrogen": 0}, "nominal_atomic_percent": {"B": 4.18, "O": 65.16, "Si": 28.22, "Sr": 2.44}, "method": "One cell of this glass, which learned potentials quenched from the melt and DFT then relaxed. One cell's values scatter about the glass's. Springs kept the hot anions from pairing. So fast a quench leaves more disorder than a real glass has, and the composition may really crystallise or unmix. VASP then calculated the cells in r²SCAN+rVV10 at one k-point, without spin. A cell counts as relaxed if no force is over 0.15 eV/Å. A learned potential proposes how the ions follow a strain or a field, and directions in which it slides are pinned. That can leave one cell's modulus a fifth too high. The moduli are Voigt's averages, an upper bound. Neighbours are counted within 1.32 times the cation's usual distance to its three nearest anions, and their means are over the cations. The mean bond length averages each kind of bond's median. The formation energy is from the elements' crystals and molecules, whose runs had their own cutoff and k-meshes, with no correction. The electrons' responses are plain r²SCAN's. The spectrum is of independent electrons on a finer mesh, with the empty bands raised by HSE06's shift. Tauc's line is fitted where α is 30,000 to 200,000 per cm, and no gap is given where it ends well below the cells' lowest transitions. The index is at 633 nm, from ε∞ in a finite field, with that spectrum's dispersion.", "check_against_measurements": {"summary": "Against measurements on dense films and bulk glasses of oxides and oxynitrides, this method's mean error, and its root-mean-square error in a change, were: density 1% low and 5% (45 cases); Young's modulus 18% low and 21% (29 cases); index 1% high and 3% (34 cases); dielectric constant κ 3% low and 37% (76 cases); Tauc gap 13% low and 23% (31 cases, and 1 with no value). Over amorphous materials of all sorts, they were 1% high and 2% for 50 bond lengths, and 1% high and 13% for 53 coordination numbers. No formation energy or thermal conductivity was compared.", "properties": {"density": {"bar": "met", "least_change_taken_as_resolved": "12%"}, "Young's modulus": {"bar": "missed, with an error in a change of 21% (23% among films), against a bar of 11% and 64% for predicting no change", "least_change_taken_as_resolved": "26%"}, "refractive index": {"bar": "missed, with an error in a change of 4.1% among films, against a bar of 3.5% and 19% for predicting no change", "least_change_taken_as_resolved": "7%"}, "dielectric constant κ": {"bar": "missed, with an error in a change of 37% (45% among films), against a bar of 15% and 90% for predicting no change", "least_change_taken_as_resolved": "45%"}, "Tauc gap": {"bar": "missed, with an error in a change of 23%, against a bar of 9% and 39% for predicting no change", "least_change_taken_as_resolved": "26%"}, "mean bond length": {"bar": "missed, with an error in a change of 2.7% among films, against a bar of 2% and 22% for predicting no change", "least_change_taken_as_resolved": "4%"}, "mean coordination number": {"bar": "missed, with an error in a change of 13% (15% among films), against a bar of 10% and 69% for predicting no change", "least_change_taken_as_resolved": "17%"}}}, "caution": "Some of these results are doubtful; see the notes after them.", "atoms_in_the_cell": {"B": 4, "O": 65, "Si": 28, "Sr": 3}, "density_g_per_cm3": 2.353, "youngs_modulus_gpa": 55.248, "mean_coordination": 4.057, "mean_bond_length_angstrom": 1.722, "formation_energy_ev_per_atom": -2.942, "static_dielectric_constant": 4.145, "refractive_index": 1.481, "tauc_gap_ev": 7.427, "bulk_modulus_gpa": 36.99, "shear_modulus_gpa": 22.08, "electronic_dielectric_constant": 2.17, "hse06_gap_between_levels_at_gamma_ev": 5.872, "failures": [], "structure_from_the_learned_potential": {"cubic_cell_side_angstrom": 11.508, "positions_angstrom": {"B": [[0.189, 8.204, 10.601], [3.593, 6.937, 7.066], [2.919, 6.996, 2.107], [9.91, 1.482, 9.319]], "O": [[9.881, 2.701, 3.596], [5.195, 4.292, 8.419], [5.303, 3.833, 10.996], [8.429, 6.67, 0.393], [8.719, 1.231, 8.662], [1.432, 2.167, 7.036], [10.625, 0.28, 9.317], [8.64, 0.124, 0.178], [11.117, 6.139, 7.217], [2.471, 6.116, 6.932], [1.879, 0.023, 5.592], [2.498, 9.56, 4.06], [1.677, 2.566, 9.665], [1.945, 7.963, 2.059], [9.181, 0.394, 4.914], [11.092, 4.45, 5.211], [6.662, 7.662, 2.165], [10.189, 6.843, 4.826], [11.472, 8.802, 3.627], [10.279, 2.62, 9.958], [2.963, 3.256, 2.521], [0.482, 7.59, 9.335], [5.218, 3.25, 4.063], [2.591, 5.715, 1.748], [5.8, 2.419, 6.586], [1.468, 3.837, 0.337], [1.966, 0.172, 8.784], [4.658, 8.847, 10.17], [9.764, 6.24, 9.499], [6.248, 10.747, 10.938], [7.916, 3.721, 10.422], [0.553, 4.96, 9.483], [6.679, 7.836, 8.548], [8.48, 10.14, 9.595], [5.648, 0.675, 4.456], [0.646, 2.13, 4.506], [1.758, 7.011, 4.433], [5.316, 6.282, 10.13], [3.5, 10.975, 11.102], [3.153, 2.218, 5.016], [8.782, 5.216, 6.406], [5.573, 9.498, 3.716], [3.994, 7.443, 8.246], [3.123, 4.812, 4.592], [6.166, 2.08, 9.266], [9.289, 10.53, 7.13], [6.77, 1.91, 0.45], [2.163, 9.109, 6.666], [10.141, 4.788, 0.047], [4.306, 10.43, 5.812], [9.243, 7.901, 2.588], [4.192, 7.029, 5.812], [3.069, 4.838, 9.995], [9.185, 9.269, 4.828], [7.032, 10.451, 5.724], [3.766, 2.059, 8.186], [8.102, 1.015, 2.631], [10.948, 7.427, 11.495], [9.286, 2.516, 0.858], [8.069, 9.178, 0.552], [7.58, 2.462, 4.761], [0.648, 9.411, 10.816], [4.903, 9.421, 1.227], [4.175, 7.302, 2.59], [0.508, 4.138, 2.754]], "Si": [[4.777, 10.082, 11.267], [10.209, 5.636, 5.918], [11.282, 3.397, 4.019], [2.202, 1.665, 8.379], [5.297, 7.683, 9.239], [11.296, 6.212, 8.788], [6.016, 2.167, 4.983], [9.413, 3.453, 11.068], [3.612, 3.39, 4.01], [10.019, 8.182, 3.983], [1.514, 8.388, 3.576], [4.658, 4.843, 9.903], [1.666, 4.077, 10.244], [8.096, 7.859, 1.47], [5.625, 10.608, 4.908], [2.825, 6.205, 5.31], [5.226, 2.658, 8.059], [1.751, 1.604, 5.545], [8.732, 1.651, 4.0], [6.527, 2.829, 10.662], [1.861, 4.276, 1.859], [8.168, 1.368, 1.081], [9.225, 11.143, 8.59], [9.816, 6.329, 11.158], [2.698, 10.116, 5.598], [8.646, 10.541, 5.626], [5.295, 8.494, 2.469], [7.807, 10.384, 11.055]], "Sr": [[1.264, 0.197, 11.069], [7.587, 5.696, 8.252], [2.377, 9.352, 8.933]]}}, "structure_relaxed_by_dft": {"cubic_cell_side_angstrom": 11.459, "positions_angstrom": {"B": [[0.174, 8.197, 10.587], [3.547, 6.975, 7.02], [2.9, 6.975, 2.088], [9.879, 1.495, 9.235]], "O": [[9.848, 2.726, 3.601], [5.154, 4.241, 8.378], [5.257, 3.816, 10.965], [8.346, 6.608, 0.357], [8.701, 1.234, 8.547], [1.43, 2.159, 6.997], [10.589, 0.283, 9.273], [8.608, 0.117, 0.18], [11.087, 6.192, 7.162], [2.448, 6.096, 6.923], [1.854, 11.448, 5.582], [2.479, 9.489, 4.065], [1.679, 2.573, 9.609], [1.91, 7.929, 2.044], [9.181, 0.405, 4.922], [11.138, 4.458, 5.198], [6.616, 7.62, 2.153], [10.094, 6.798, 4.791], [11.393, 8.778, 3.609], [10.238, 2.632, 9.882], [2.969, 3.244, 2.494], [0.471, 7.592, 9.314], [5.212, 3.261, 4.06], [2.591, 5.698, 1.714], [5.781, 2.369, 6.572], [1.452, 3.834, 0.316], [1.894, 0.157, 8.758], [4.673, 8.792, 10.158], [9.712, 6.227, 9.441], [6.215, 10.731, 10.882], [7.878, 3.708, 10.399], [0.537, 4.954, 9.416], [6.689, 7.816, 8.476], [8.442, 10.104, 9.535], [5.625, 0.672, 4.42], [0.656, 2.102, 4.467], [1.684, 6.952, 4.409], [5.332, 6.25, 10.051], [3.465, 10.926, 11.028], [3.158, 2.171, 4.977], [8.809, 5.092, 6.413], [5.565, 9.453, 3.734], [4.003, 7.453, 8.192], [3.072, 4.768, 4.591], [6.144, 2.044, 9.263], [9.303, 10.437, 7.087], [6.743, 1.911, 0.499], [2.178, 9.015, 6.675], [10.12, 4.772, 0.046], [4.288, 10.389, 5.818], [9.202, 7.83, 2.534], [4.112, 7.05, 5.737], [3.049, 4.868, 9.945], [9.09, 9.23, 4.749], [7.01, 10.441, 5.743], [3.757, 1.973, 8.161], [8.106, 0.994, 2.643], [10.87, 7.404, 0.001], [9.281, 2.49, 0.852], [8.018, 9.119, 0.522], [7.559, 2.459, 4.759], [0.644, 9.395, 10.828], [4.885, 9.424, 1.248], [4.14, 7.29, 2.592], [0.518, 4.128, 2.73]], "Si": [[4.756, 10.054, 11.224], [10.196, 5.605, 5.894], [11.263, 3.396, 4.006], [2.181, 1.639, 8.347], [5.308, 7.666, 9.18], [11.248, 6.222, 8.735], [5.997, 2.158, 4.968], [9.386, 3.438, 11.02], [3.604, 3.368, 3.992], [9.942, 8.133, 3.939], [1.476, 8.339, 3.563], [4.639, 4.824, 9.854], [1.655, 4.083, 10.179], [8.036, 7.8, 1.436], [5.606, 10.57, 4.914], [2.763, 6.167, 5.295], [5.204, 2.602, 8.043], [1.751, 1.574, 5.518], [8.719, 1.656, 4.007], [6.49, 2.816, 10.651], [1.865, 4.262, 1.831], [8.151, 1.356, 1.094], [9.209, 11.091, 8.532], [9.755, 6.3, 11.1], [2.688, 10.042, 5.606], [8.625, 10.494, 5.603], [5.268, 8.473, 2.475], [7.767, 10.341, 10.994]], "Sr": [[1.223, 0.226, 11.064], [7.547, 5.637, 8.198], [2.388, 9.32, 8.965]]}}, "notes_on_the_results": {"known_limit": "Over the 6 cells of amorphous Si₈₁B₁₂Sr₇ oxide, 3 of the 24 B atoms have only two neighbours. The learned potential's fast quench often leaves such atoms, so boron's coordination here, and the properties that depend on it, needn't be a real glass's."}, "run_times": ["melt and quench on the learned potential PET-MAD-S 1.6 (with VASP's single points, to correct its pressure), 6 runs (98 to 100 atoms): 5,409 to 9,269 s each on 4 vCPUs (AMD EPYC).", "r²SCAN+rVV10 relaxation in VASP, 6 runs (98 to 100 atoms): 276 to 1,962 s each on 16 vCPUs (AMD EPYC).", "r²SCAN response to a field in VASP, 4 runs (98 to 100 atoms): 1,463 to 2,088 s each on 16 vCPUs (AMD EPYC, Intel Xeon).", "r²SCAN+rVV10 force constants in VASP, 4 runs (98 to 100 atoms): 593 to 940 s each on 16 vCPUs (AMD EPYC, Intel Xeon).", "r²SCAN+rVV10 elastic constants in VASP, 6 runs (98 to 100 atoms): 924 to 1,415 s each on 16 vCPUs (AMD EPYC, Intel Xeon).", "HSE06 levels in VASP, 4 runs (98 to 100 atoms): 175 to 323 s each on 16 vCPUs (AMD EPYC, Intel Xeon).", "r²SCAN optical spectrum in VASP, 4 runs (98 to 100 atoms): 463 to 688 s each on 16 vCPUs (AMD EPYC, Intel Xeon).", "r²SCAN response to a field in VASP (again, by damped steps, as the Born charges had missed their sum rule), 2 runs (98 to 100 atoms): 1,934 to 2,352 s each on 16 vCPUs (AMD EPYC)."]}